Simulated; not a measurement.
{"formula": "Au2SnTe", "space_group": "P2_1/m", "property": "plasma frequency and Fermi velocity", "method": {"name": "r²SCAN+rVV10", "program": "The DFT code and BoltzTraP2 26.3.1", "known_error": "In our tests on 28 metals, its plasma frequencies missed the measured ones by 13% in the median and were mostly too high, most of all in the magnets Fe and FeSn, at 1.7 and 2.6 times the measured."}, "notes": ["BoltzTraP2 interpolated the bands from 6180 irreducible k-points. The sums over the Fermi surface are at 300 K, without spin–orbit coupling. The plasma frequency is Drude's, unscreened. All electrons are taken to have one mean free path λ, which isn't calculated. Correlations that make electrons heavier are left out."], "values": {"plasma_frequency_eV": 4.68, "rms_fermi_velocity_1e5_m_per_s": 8.71, "resistivity_times_mean_free_path_1e-16_ohm_m2": 21.0, "lowest_plasma_frequency_eV": 1.63, "highest_plasma_frequency_eV": 6.17, "resistivity_times_mean_free_path_along_best_axis_1e-16_ohm_m2": 12.6, "resistivity_times_mean_free_path_along_worst_axis_1e-16_ohm_m2": 149}, "structure": {"cell": {"a": 4.668, "b": 7.002, "c": 6.074, "beta": 106.69}, "sites": [["Au", "4f", 0.2347, 0.0525, 0.2286], ["Sn", "2e", 0.5183, 0.25, 0.9494], ["Te", "2e", 0.9698, 0.25, 0.563]], "relaxed_in": "r²SCAN+rVV10", "starting_structure": "a calculated one from the Alexandria database"}, "ground_state": {"method": "r²SCAN+rVV10", "program": "dft", "energy_above_hull_meV_per_atom": 105, "magnetic_order": "none"}, "notes_on_the_results": {"notes": ["The plasma frequency is 6.17 eV along [10−1], 5.00 along b and 1.63 at 15° from [101], with a root mean square of 4.68. On their own k-mesh, these sums have 0.26 states per eV and atom at the Fermi level.", "The resistivity times λ is 12.6 × 10⁻¹⁶ Ω m² along [10−1], 17.6 along b and 149 at 16° from [101], with a harmonic mean of 21.0."]}, "run_times": {"this_property": ["r²SCAN+rVV10 single point with band energies, 14 runs (8 atoms, 240 k-points): from 8 s (bands at 126 k-points) to 58 s (bands at 1,236 k-points) on 16 vCPUs, summing to 6.0 min.", "BoltzTraP2, band interpolation and Boltzmann transport, 4 runs (8 atoms): from 6 s (5 bands, 126 irreducible k-points) to 32 s (5 bands, 2,240 irreducible k-points) on 4 vCPUs (AMD EPYC), summing to 56 s.", "BoltzTraP2, band interpolation and Boltzmann transport (8 atoms, 5 bands, 6,180 irreducible k-points): 94 s on 32 vCPUs (Intel Xeon).", "Together these used 2.5 vCPU-hours."]}}